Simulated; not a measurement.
{"formula": "Cu2MgGeTe4", "space_group": "I-42m", "property": "lattice thermal conductivity", "of": {"temperature_K": 600}, "method": {"name": "the phonons' Boltzmann equation with three-phonon, four-phonon and isotope scattering, and wave-like tunnelling between branches, on forces from r²SCAN+rVV10", "program": "The DFT code, phono3py 4.13 and FourPhonon 1.3, with our own scripts for the force constants", "known_error": "In our tests near 300 K, some in PBEsol, crystals that were too anharmonic for this method or had imaginary modes came out at 0.3 to 4 times the measured value."}, "notes": ["The crystal is taken as perfectly ordered, and any mixing of its elements on one kind of site, as in a solid solution, would usually lower the conductivity, and greatly if their masses differ widely.", "Wavevectors q are in the reciprocal axes of the conventional cell.", "The values leave out spin–orbit coupling.", "The remaining notes are on the crystal's structure and ground state.", "The ground state's two gaps alone don't show whether spin–orbit coupling has inverted the bands.", "r²SCAN+rVV10 puts Cu's and Ag's filled d levels too high, so such a compound's gap is typically 0.6 to 1.1 eV too narrow, and can close.", "With spin–orbit coupling a gap in r²SCAN+rVV10 is usually too narrow, unless the bands are inverted, so it needn't be nearer the real one than the gap without."], "caution": "Some of these results are doubtful; see the notes after them.", "structure": {"cell": {"a": 6.142, "c": 11.887}, "sites": [["Cu", "4d", 0, 0.5, 0.25], ["Mg", "2a", 0, 0, 0], ["Ge", "2b", 0, 0, 0.5], ["Te", "8i", 0.2379, 0.2379, 0.3636]], "relaxed_in": "r²SCAN+rVV10", "starting_structure": "a calculated one from the Alexandria database"}, "values": {"conductivity_W_per_m_K": null}, "ground_state": {"method": "r²SCAN+rVV10", "program": "dft", "energy_above_hull_meV_per_atom": 31, "magnetic_order": "none"}, "notes_on_the_results": {"notes": ["The conductivity isn't settled, since in displacements as large as thermal motion's at 600 K the cubic forces are 30.3% of the harmonic ones, and we trust force constants of the lattice at rest only up to 30%. Its phonons' widths are on average 3.9% of their frequencies. The fitted force constants give no imaginary phonon.", "The solution itself came to 2.66 W/(m K), as a mean over directions. That and the figures below may be far off, and count as no values. In our tests, crystals that were too anharmonic mostly came out at 0.4 to 0.9 times their measured conductivities, but CuI at 4 times. The force constants were fitted to the forces in 140 randomly displaced supercells, with Born charges found by perturbation theory with r²SCAN.", "By direction, the solution came to 2.86 W/(m K) in the plane of a and b, and 2.27 along c.", "The heat capacity is 1.46 MJ/(m³ K). In displacements as large as classical thermal motion's, the cubic forces are 30% of the harmonic ones. The strongest bonds set that figure, which says little of a loosely held atom. Over all the modes, most of which carry little heat, the phonons' widths are on average 3.9% of their frequencies, and would be 1.5% without four-phonon scattering. Four-phonon collisions make 29% of the scattering of those that carry the heat.", "Half of the heat is carried by phonons below 29 cm⁻¹, and nine tenths below 73, in a spectrum that reaches 273 and whose widest gap runs from 178 to 210. Half is carried by free paths of over 43 nm, in modes that hold 0.76% of the heat capacity. Half is carried by phonons that are faster than 1.8 km/s, and half by those that live longer than 23 ps. These medians follow whichever modes still carry the heat, so more scattering can raise them.", "By frequency, 32% of the heat is carried below 20 cm⁻¹, and from there, in steps of 10 cm⁻¹, the shares are 20, 17, 9, 5, 6, 4, 2 and 2%, with 4% above 100. By branch, counted from the lowest at each wavevector, the first 6 carry 28, 30, 20, 2, 3 and 4%, and the other 18 together 13%.", "These are the 8 modes with the largest shares of the heat on this mesh of 1,210 wavevectors, each with its number of equivalent wavevectors, its frequency, speed and lifetime, and their joint share: branch 3 at q = (1/11, 0, 0), ×4, 18 cm⁻¹, 3.5 km/s, 87 ps, 4.5%; branch 2 at q = (1/11, 0, 0), ×4, 12 cm⁻¹, 2.3 km/s, 190 ps, 4.1%; branch 3 at q = (1/11, 0, 1/5), ×8, 29 cm⁻¹, 3.6 km/s, 34 ps, 3.5%; branch 1 at q = (1/11, 0, 0), ×4, 11 cm⁻¹, 2.2 km/s, 150 ps, 3.2%; branch 2 at q = (1/11, 0, 1/5), ×8, 17 cm⁻¹, 2.2 km/s, 80 ps, 3.1%; branch 1 at q = (1/11, 0, 1/5), ×8, 12 cm⁻¹, 1.5 km/s, 150 ps, 2.7%; branch 3 at q = (0, 0, 1/5), ×2, 20 cm⁻¹, 3.5 km/s, 87 ps, 2.7%; branch 3 at q = (1/11, 1/11, 0), ×4, 28 cm⁻¹, 3.8 km/s, 46 ps, 2.5%. The modes nearest Γ also stand for the longer waves that the mesh misses, so their shares, and those of the lowest frequencies, depend on the mesh. The four-phonon rates are sampled at random, so the lifetime and share of a mode that is scattered mostly that way can be far off.", "It would be 47% higher without four-phonon scattering, 1% higher with one isotope of each element, and 1% lower by relaxation times, which treat every collision as resisting the flow. Tunnelling between modes gives 4% of it, or 0.11 W/(m K), which is left out of the shares of the heat above. Our own correction for the longest sound waves, which phono3py's mesh samples poorly, gives 13% of the conductivity. In grains of 100 nm, whose walls scatter every phonon, it is 1.64 W/(m K), or 62% as much. Of the heat in those grains, tunnelling aside, half is carried below 39 cm⁻¹ and nine tenths below 87, and the lowest three branches carry 65%. With the bulk crystal's tunnelling, the conductivity within such a grain is 1.79 W/(m K) along a, 1.79 along b and 1.35 along c. Tunnelling isn't calculated again for the mean values without four-phonon scattering, with one isotope of each element and in grains, but is held at 0.11 W/(m K).", "By the fitted force constants, the lowest optical mode at Γ is 47 cm⁻¹, moving the atoms mostly perpendicular to c, with 67% of its kinetic energy on Te and 21% on Cu; and the lowest mode of the waves that double the cell, at q = (1/2, 1/2, 0), is 35 cm⁻¹, moving the atoms mostly perpendicular to c, with 62% of its kinetic energy on Te and 38% on Cu. Under 40 cm⁻¹ the fit can be off by tens of cm⁻¹, and can hide a weak instability.", "A separate calculation of its harmonic spectrum, by frozen waves, found no imaginary mode at its own wavevectors."]}, "run_times": {"this_property": ["Drawing of randomly displaced supercells: 1 s on 4 vCPUs (AMD EPYC).", "r²SCAN+rVV10 single point, 25 runs: from 12 s (24 atoms, 32 k-points) to 52 s (32 atoms, 3×3×3 k-mesh) on 16 vCPUs, summing to 11 min.", "r²SCAN+rVV10 single point, 36 runs: from 3 s (32 atoms, 3×3×3 k-mesh) to 4 s (40 atoms, 60 k-points) on one H100 GPU, summing to 2.2 min.", "r²SCAN+rVV10 single point, 83 runs: from 29 s (32 atoms, 16 k-points) to 5.3 min (40 atoms, 24 k-points) on 4 vCPUs, summing to 1.8 h.", "r²SCAN DFPT permittivity and Born charges with their ground state (8 atoms, 200 k-points, further k-points of its own for the field's response): 4.5 min on 4 vCPUs (Intel Xeon).", "phono3py and FourPhonon, phonon Boltzmann transport with three-phonon scattering and randomly sampled four-phonon processes, after a fit of force constants to given forces (8 atoms, 1,210 three-phonon q-points): 2.5 min on 16 vCPUs (Intel Xeon).", "Together these used 11 vCPU-hours and 2.2 min of an H100."]}}